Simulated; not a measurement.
{"formula": "LuH2", "space_group": "Fm-3m", "property": "sound speeds, the Debye temperature, and rough estimates of the thermal conductivity", "method": {"name": "Christoffel's equation for sound, starting from the crystal as relaxed in r²SCAN+D3", "program": "dft", "run_in": "r²SCAN+D3", "by_quantity": ["Debye temperature, longitudinal speed of sound, transverse speed of sound: r²SCAN+D3, from the elastic constants"], "in_general": "The elastic constants, from strained cells in the ground state's own method, give the speeds and the Debye temperature. Cahill's model gives the conductivity of a glass, and Slack's formula a rough one for the crystal, with no scattering calculated and the anharmonicity guessed from Poisson's ratio. In our test on 51 measured crystals, with r²SCAN's elastic constants, Slack's was typically off by a factor of 2.6, either way. The ground state's own program gives the stresses. Our own scripts fit the elastic constants to them, and apply the published formulas."}, "structure": {"cell": {"a": 4.968}, "sites": [["Lu", "4a", 0, 0, 0], ["H", "8c", 0.25, 0.25, 0.25]], "relaxed_in": "r²SCAN+D3", "starting_structure": "a measured one from the Crystallography Open Database"}, "values": {"longitudinal_sound_speed_of_a_polycrystal_in_km/s": 4.47, "shear_sound_speed_of_a_polycrystal_in_km/s": 2.68, "Debye_mean_of_the_sound_speeds_in_km/s": 2.94, "highest_sound_speed_in_any_direction_in_km/s": 4.78, "lowest_sound_speed_in_any_direction_in_km/s": 2.22, "acoustic_impedance_of_a_polycrystal_in_MRayl": 42.9, "Debye_temperature_from_the_elastic_constants_in_K": 404, "least_lattice_thermal_conductivity_at_300_K_by_Cahill's_model_in_W/(m_K)": 1.04, "lattice_thermal_conductivity_at_300_K_by_Slack's_formula_in_W/(m_K)": null}, "notes_on_the_results": {"notes": ["Sound, from the elastic constants by the DFT code's r²SCAN+D3: in a polycrystal 4.47 km/s lengthwise and 2.68 in shear, from a bulk modulus of 100 GPa, a shear modulus of 68.9 GPa and a density of 9.59 g/cm³. Its acoustic impedance is 42.9 MRayl.", "The three waves' speeds in km/s are 4.12, 3.05 and 3.05 along a. Over all directions they range from 2.22 to 4.78.", "Debye temperature: 404 K, from a mean speed of 2.94 km/s, which is over the single crystal's directions and weights the slowest waves most.", "Cahill's model gives 1.04 W/(m K) at 300 K for the conductivity that its lattice would have as a glass, which is roughly the least that it could have.", "In r²SCAN+D3 it is a metal, whose electrons carry and scatter heat, so Slack's estimate is left out."]}, "run_times": {"this_calculation": ["r²SCAN+D3 relaxation in a fixed cell for the elastic constants, 2 runs (3 atoms, 21×21×21 k-mesh, 3 steps): 14 to 18 s each on 16 vCPUs (AMD EPYC)."]}}